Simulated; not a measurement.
{"formula": "Rb3Sb", "space_group": "P6_3/mmc", "property": "point defect", "of": {"defect": "Te on Sb's site"}, "method": {"name": "HSE06 supercell at one k-point, with the atoms held where r²SCAN+rVV10 left them after a search in PBEsol, and corrected for its size", "program": "VASP 6.6.1, with our DFT code for the band gap and the permittivities, and pydefect 0.10.1 for the correction"}, "notes": ["Charges from +1 to −1 were calculated, in a supercell of 48 atoms whose images lie 10.9 Å apart. There, at one mean-value k-point, away from Γ, VASP relaxed ten defect structures with PBEsol, and then, with r²SCAN+rVV10, the best at each charge that the defect held. A relaxation stops, often at its first step in the second functional, once it is predicted to gain under 4 meV more in the first or 8 meV in the second, and that gain is counted. One that runs out of steps may have up to 50 meV left. The size correction (after Kumagai and Oba) uses a static permittivity of 9.8 to 15.9 by axis.", "Only the nearest neighbours are listed, so longer bonds may be left out.", "A shallow level's depth isn't the hybrid's own, since the model takes its mass and permittivity from the study in r²SCAN."], "caution": "Some of these results are doubtful; see the notes after them.", "values": {"host_band_gap_eV": 0.65, "stable_charges": [1, 0], "transition_levels": [{"charges": "+1/0", "above_valence_band_eV": 0.63, "below_conduction_band_eV": 0.02, "kind": "shallow donor"}]}, "structure": {"cell": {"a": 6.306, "c": 11.124}, "sites": [["Rb", "2b", 0, 0, 0.25], ["Rb", "4f", "1/3", "2/3", 0.5837], ["Sb", "2c", "1/3", "2/3", 0.25]], "relaxed_in": "r²SCAN+rVV10", "starting_structure": "a calculated one from the Materials Project"}, "ground_state": {"method": "r²SCAN+rVV10", "program": "our DFT code", "energy_above_hull_meV_per_atom": 0, "magnetic_order": "none"}, "notes_on_the_results": {"notes": ["VASP then ran HSE06 on two of the defect's structures and on the perfect cell, with the atoms held. Those are the states that were stable in r²SCAN or might become so, and the hybrid hasn't tested any other charge. The valence-band top is the perfect cell's highest level, moved by r²SCAN's step from its k-point to the true top, and the gap of 0.6 eV is HSE06's by our DFT code. These values leave out spin–orbit coupling, which narrows the ground state's gap by 0.03 eV.", "As the Fermi level rises through the gap, the defect's charge goes from +1 to 0. (+1/0) is shallow: no deeper state of its electron was found, and a hydrogen-like model with a calculated band mass of 0.17 free-electron masses binds it by roughly 0.017 eV. No negative state was found to be stable in the gap.", "Counting from the valence-band top, the study from r²SCAN+rVV10's energies, in the same gap, has (+1/0) shallow, about 0.017 eV from the conduction-band bottom by a hydrogen-like model.", "At a charge of +1, it has 11 Rb at 3.63 to 4.19 Å, where Sb had 11 Rb at 3.64 to 4.08 Å.", "At a charge of −1 the extra electrons spread widely from each of the search's usual starting structures that settled in PBEsol, whose conduction band lies too low. So four distorted starting structures were relaxed again at a k-point where that band lies 0.48 eV higher. None gave a settled structure with those electrons localised in the gap. A DX centre isn't ruled out.", "Another form of this crystal is 3 meV per atom lower, so this one may be unstable to a distortion that this supercell can't hold.", "The remaining notes are on the crystal's structure and ground state.", "In r²SCAN+rVV10, a gap as narrow as this crystal's is often half the real one, or less."], "on_the_method": {"known_error": "Twenty donors' levels were 0.13 eV from measured ones on average, but the eight deeper than 0.1 eV were 0.3 off and the worst 1.2."}}, "run_times": {"this_property": ["Our DFT code, r²SCAN single point, 2 runs (8 atoms): 7 s (32 k-points) and 16 s (144 k-points) on 4 vCPUs (AMD EPYC).", "Our DFT code, r²SCAN single point with band energies, 2 runs (8 atoms, 75 k-points): 15 s (bands at 39 k-points) and 23 s (bands at 56 k-points) on 4 vCPUs (AMD EPYC).", "Our DFT code, HSE06 single point with band energies (8 atoms, 75 k-points, bands at 3 k-points): 1.8 min on 16 vCPUs (AMD EPYC).", "Our DFT code, r²SCAN single point with band energies (8 atoms, 75 k-points, bands at 4 k-points): 8 s on 4 vCPUs (AMD EPYC).", "Our DFT code, r²SCAN DFPT Γ-point phonons, permittivity and Born charges with their ground state (8 atoms, 144 k-points, further k-points of its own for the field's response): 70 s on 16 vCPUs (AMD EPYC).", "Our DFT code, r²SCAN DFPT Γ-point phonons with their ground state (8 atoms, 600 k-points): 84 s on 16 vCPUs (AMD EPYC).", "pydefect, finite-size charge corrections, 11 runs: 2 to 4 s each on 4 vCPUs, summing to 25 s.", "Its runs, timed or not, include those on the perfect crystal, and the semilocal search for the defect's structures."]}}